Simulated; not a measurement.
{"formula": "RhF4", "space_group": "P2_1/c", "property": "magnetic ground state among collinear orders", "method": {"name": "r²SCAN+rVV10", "program": "dft", "known_error": "On insulators without a U in our tests, it told rightly whether a magnet has a net moment or is an antiferromagnet in 124 of 135, missed measured ordered moments by 0.4 μB on average, and gave an order to 9 of 22 that really have none. Its competing phases and elements may have used any of our builds. Put on one zero, their energies agreed within 0.13 meV per atom in nine of ten, but about one magnetic run in fifty ended in another state."}, "notes": ["The moments are spins alone, and a site's is that within a sphere whose radius is about 0.4 of its atom's shortest bond. That holds only a third to three quarters of a 4d or 5d ion's spin.", "A label such as F2 counts that element's sites, in the structure's order.", "Without a U, the gap in r²SCAN+rVV10 of a compound with moments on an open d shell can be several times too narrow."], "caution": "Some of these results are doubtful; see the notes after them.", "structure": {"cell": {"a": 5.455, "b": 4.623, "c": 5.436, "beta": 118.87}, "sites": [["Rh", "2a", 0, 0, 0], ["F", "4e", 0.1716, 0.238, 0.3449], ["F", "4e", 0.3153, 0.7332, 0.6435]], "relaxed_in": "r²SCAN+rVV10", "starting_structure": "a calculated one from the Alexandria database"}, "values": {"magnetic_order": "antiferromagnetic", "kind_of_order_is_decided_in_this_method": true, "net_moment_μB_per_formula_unit": 0.0, "site_moments_μB": {"Rh": [0.48, -0.48], "F2": [0.17, -0.17]}, "list_of_orders": [{"order": "the ground state's order (spins opposed in none of the Rh–Rh pairs at 3.57 Å, all at 5.31 Å, none at 5.44 Å and all at 5.46 Å)", "energy_meV_per_magnetic_atom": -1.6}, {"order": "parallel spins", "energy_meV_per_magnetic_atom": 0}, {"order": "spins opposed in half of the Rh–Rh pairs at 3.57 Å, half at 5.31 Å, all at 5.44 Å and all at 5.46 Å", "energy_meV_per_magnetic_atom": 0.2}, {"order": "spins opposed in half of the Rh–Rh pairs at 3.57 Å, half at 5.31 Å, none at 5.44 Å and all at 5.46 Å", "energy_meV_per_magnetic_atom": 0.6}, {"order": "spins opposed in all of the Rh–Rh pairs at 3.57 Å, none at 5.31 Å, none at 5.44 Å and all at 5.46 Å", "energy_meV_per_magnetic_atom": 1.8}]}, "ground_state": {"method": "r²SCAN+rVV10", "program": "dft", "energy_above_hull_meV_per_atom": 40}, "notes_on_the_results": {"notes": ["By their coarse meshes of k-points, the list's energies can be several meV off.", "The crystal lies 40 meV per atom above another structure of this formula, one built by analogy with a form of IrF₄, in space group Fdd2.", "Spins are parallel out to 4.62 Å, and opposed in all of the Rh–Rh pairs at 5.31 Å and in none at 5.44 Å. The spins form alternating (100) layers, 4.8 Å apart.", "This is the lowest state found from 16 collinear starts. The list's distances and energies, per Rh, are from rougher runs with fewer k-points, on the structure relaxed from parallel spins. With the two compared states relaxed and with the full k-points, this state lies 1.6 meV per Rh below parallel spins. The list leaves out further states, from +1.1 up.", "The ground state leaves out spin–orbit coupling, which is strong on Rh, and can change or remove the moments, and with them the order and any gap."]}}